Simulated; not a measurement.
{"material": "rock-salt MgO with 2 Be for Mg in 16 formula units, in the lowest arrangement found, stress-free", "wanted": "its energy against competing phases", "series": ["rock-salt MgO with n times 1 Be for Mg, in the lowest arrangement found, stress-free: the share changes"], "method": "Plane-wave PAW DFT in VASP 6.6.1 (a patched build, r10), at 0 K and without spin, in a neutral periodic cell, Mg₁₄Be₂O₁₆. It has a cutoff of 600 eV, mostly the GW potentials, a correction for Pulay stress, and 16 k-points, moved a quarter of a step off Γ. The learned potential PET-MAD relaxed all 2 distinct arrangements of the added and missing atoms. It then searched for distortions from 201 shaken starts, and PBEsol relaxed its lowest 5 minima and went on from the lowest. As each Be can leave its site in many ways, the stress-free cell at first had three searches, of which a later one replaced the first only if PBEsol put it 3 meV per formula unit lower. Each functional relaxed the atoms and the lattice itself, and went on downhill wherever a vibration at Γ was unstable, alone or with a strain, whose stiffness was taken from the learned potential. So only distortions with this cell's period were tried. PBEsol then relaxed the cell again from the lowest minimum of at least eight more searches, each four times as long as the first and from another seed. None ended in another form of this phase that was clearly lower. Lower forms may remain. Each other phase has its own search and relaxations, in a cell and on a k-mesh of its own. The wurtzite cell had no test of its vibrations in DFT. The wurtzite's search gave more than one form that PBEsol put within 20 meV per formula unit of its lowest, or within 5 meV for each 1% less volume, so r²SCAN+rVV10 and the LDA relaxed each of them. HSE06's energies are for the r²SCAN+rVV10 structures, as PBEsol's on a fine k-mesh plus the hybrid's change from it on a coarse one.", "definitions": "A formula unit is that of the undoped host, MgO, with its share of any added or missing atoms. Energies have no zero-point or thermal part, and no surfaces. A cell's framework is the bonds of the cations on Mg's sites, up to 1.3 times each one's mean length. The cell counts as its phase while it keeps most of the ideal framework's bonds, gains few others, and keeps roughly its shape, so it may be tilted, distorted, or rebuilt around a dopant. Coordinations are Hoppe's effective ones. Wurtzite includes its flattened form, in which each atom has five bonds. Other compounds of these elements, which weren't tried, may lie lower.", "known_errors": ["Against measurements, where the first method is judged by marks that were set beforehand.", "Whether (Be,Mg)O films grow as rock salt or as wurtzite, in r²SCAN+rVV10, PBEsol, the LDA and HSE06: it's right in 2, 2, 2 and 2 of 2 (mark 100%). That passes.", "No energy of splitting has a check against measurements.", "In four cases, finer k-meshes moved these energies by up to 1.5 meV per formula unit (6% of that difference), and HSE06's by up to 4 meV (1% of that one).", "A doped cell is one arrangement, and not an average over them. So the arrangement, and the cell's shape, can decide the sign of a change, and of a trend with the share.", "The learned potential slightly favours polar forms. Of the first 135 cells that were searched again from another seed, two ended lower, by 1 and 4 meV per formula unit. "], "a_formula_unit_could_split_into": {"rock-salt MgO": 0.875, "wurtzite BeO": 0.125}, "the wurtzite phase's energy over the rock-salt one's, in meV per formula unit": {"r²SCAN+rVV10": 78.8, "PBEsol": 61.0, "LDA": 84.7, "HSE06": 35.5, "methods_agree_on_the_sign": "yes"}, "its energy over the compounds into which it could split, in meV per formula unit": {"r²SCAN+rVV10": 183.1, "PBEsol": 175.1, "LDA": 182.4, "HSE06": 181.1, "methods_agree_on_the_sign": "yes"}, "changes": {"from": "rock-salt MgO, stress-free", "the wurtzite phase's energy over the rock-salt one's, in meV per formula unit": {"r²SCAN+rVV10": -76.5, "PBEsol": -71.8, "LDA": -77.6, "HSE06": -67.2, "methods_agree_on_the_sign": "yes"}}, "each_phase_in_r²SCAN+rVV10": {"rock-salt": {"space_group": "Cc", "a_b_c_A": [4.154, 4.191, 4.166], "volume_per_formula_unit_A3": 18.13, "mean_bond_A_and_coordination": {"Mg": [2.084, 5.9], "Be": [1.623, 3.0]}, "framework's_bonds": {"ideal": 96, "lost": 6, "new": 0}, "largest_shift_from_an_ideal_site_A": 0.65, "HSE06_gap_eV": 6.36}, "wurtzite": {"space_group": "Pm", "a_b_c_A": [3.39, 3.372, 4.218], "volume_per_formula_unit_A3": 20.84, "mean_bond_A_and_coordination": {"Mg": [2.019, 4.8], "Be": [1.71, 3.7]}, "framework's_bonds": {"ideal": 64, "lost": 0, "new": 14}, "largest_shift_from_an_ideal_site_A": 0.45, "HSE06_gap_eV": 5.19}, "rock-salt MgO": {"space_group": "Fm-3m", "a_b_c_A": [4.187, 4.187, 4.187], "volume_per_formula_unit_A3": 18.35, "mean_bond_A_and_coordination": {"Mg": [2.093, 6.0]}, "framework's_bonds": {"ideal": 48, "lost": 0, "new": 0}, "largest_shift_from_an_ideal_site_A": 0.0, "HSE06_gap_eV": 6.66}, "wurtzite BeO": {"space_group": "P6_3mc", "a_b_c_A": [2.691, 2.691, 4.37], "volume_per_formula_unit_A3": 13.7, "mean_bond_A_and_coordination": {"Be": [1.645, 4.0]}, "framework's_bonds": {"ideal": 16, "lost": 0, "new": 0}, "largest_shift_from_an_ideal_site_A": 0.03, "HSE06_gap_eV": 9.6}}, "run_times": ["a search with the learned potential PET-MAD, 5 runs (8 to 32 atoms): 26 to 145 s each on 16 vCPUs (AMD EPYC).", "a search with the learned potential PET-MAD, 18 runs (32 atoms): 107 to 226 s each on 32 vCPUs (AMD EPYC, Intel Xeon).", "PBEsol relaxation in VASP, 16 runs (32 atoms): 25 to 164 s each on 32 vCPUs (AMD EPYC, Intel Xeon).", "PBEsol forces on displaced atoms in VASP, 7 runs (32 atoms): 420 to 762 s each on 32 vCPUs (AMD EPYC).", "r²SCAN+rVV10 relaxation in VASP, 4 runs (32 atoms): 183 to 444 s each on 32 vCPUs (AMD EPYC, Intel Xeon).", "PBEsol permittivity and Born charges by perturbation theory in VASP, 2 runs (32 atoms): 292 to 373 s each on 32 vCPUs (AMD EPYC).", "r²SCAN+rVV10 forces on displaced atoms in VASP, 3 runs (32 atoms): 332 to 501 s each on 32 vCPUs (AMD EPYC).", "LDA relaxation in VASP, 4 runs (32 atoms): 39 to 169 s each on 32 vCPUs (AMD EPYC, Intel Xeon).", "LDA forces on displaced atoms in VASP, 3 runs (32 atoms): 81 to 356 s each on 32 vCPUs (AMD EPYC).", "r²SCAN+rVV10 relaxation under constant forces in VASP (32 atoms): 545 s on 32 vCPUs (AMD EPYC).", "PBEsol relaxation under constant forces in VASP (32 atoms): 107 s on 32 vCPUs (AMD EPYC).", "LDA permittivity and Born charges by perturbation theory in VASP (32 atoms): 162 s on 32 vCPUs (Intel Xeon).", "LDA relaxation under constant forces in VASP (32 atoms): 147 s on 32 vCPUs (Intel Xeon).", "r²SCAN+rVV10 levels on a fine mesh in VASP (32 atoms): 181 s on 32 vCPUs (AMD EPYC).", "PBEsol levels on a fine mesh in VASP, 3 runs (32 atoms): 74 to 113 s each on 32 vCPUs (AMD EPYC, Intel Xeon).", "LDA levels on a fine mesh in VASP (32 atoms): 85 s on 32 vCPUs (AMD EPYC).", "HSE06 single point in VASP, 4 runs (8 to 32 atoms): 30 to 368 s each on 32 vCPUs (AMD EPYC).", "dielectric-dependent hybrid single point in VASP (32 atoms): 340 s on 32 vCPUs (AMD EPYC).", "PBEsol relaxation in VASP, 4 runs (8 to 16 atoms): 9 to 29 s each on 16 vCPUs (AMD EPYC, Intel Xeon).", "PBEsol forces on displaced atoms in VASP (16 atoms): 86 s on 16 vCPUs (AMD EPYC).", "r²SCAN+rVV10 relaxation in VASP, 2 runs (8 to 16 atoms): 57 to 439 s each on 16 vCPUs (AMD EPYC, Intel Xeon).", "PBEsol permittivity and Born charges by perturbation theory in VASP (16 atoms): 111 s on 16 vCPUs (Intel Xeon).", "r²SCAN+rVV10 forces on displaced atoms in VASP (16 atoms): 383 s on 16 vCPUs (AMD EPYC).", "LDA relaxation in VASP, 2 runs (8 to 16 atoms): 5 to 36 s each on 16 vCPUs (Intel Xeon).", "LDA forces on displaced atoms in VASP (16 atoms): 42 s on 16 vCPUs (AMD EPYC).", "PBEsol levels on a fine mesh in VASP, 2 runs (8 to 16 atoms): 25 to 38 s each on 16 vCPUs (AMD EPYC, Intel Xeon)."]}